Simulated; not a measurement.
{"formula": "Ga2O3", "space_group": "Pna2_1", "property": "vacancy", "of": {"defect": "Ga vacancy", "site": ["Ga", "4a", 0.1788, 0.0319, 0], "charge": 0}, "method": {"name": "r²SCAN supercell, relaxed in a fixed cell", "program": "dft", "known_error": "In 25 pure metals the vacancy's energy was 0.3 eV from the measured one on average and up to 1.1 eV off, and five vacancies other than O's in compounds with a gap were 0.2 to 1.1 eV too low; no alloy or metallic compound was checked, and of magnetic compounds only two oxides, whose O vacancies were 0.3 and 0.9 eV too high."}, "notes": ["It is in a supercell of 80 atoms that repeats every 10.0 Å.", "In the compound the chemical potential of Ga is at most its element's, and wherever it is lower, the vacancy costs less by as much.", "Only the neutral defect was calculated, though in a crystal with a gap a charged one may cost less.", "An element's sites are numbered in the order in which the structure lists them.", "The remaining notes are on the crystal's structure and ground state.", "The gap in r²SCAN is typically 20 to 30% too narrow, by our tests."], "caution": "The crystal's structure or ground state is in some doubt; see the notes after the results.", "values": {"formation_energy_with_its_atom_put_in_its_element_eV": 8.94, "the_same_with_no_atom_moved_eV": 11.02, "element_as": "α-Ga (space group Cmce)", "change_of_net_moment_muB": 1.0}, "structure": {"cell": {"a": 5.043, "b": 8.671, "c": 9.285}, "sites": [["Ga", "4a", 0.1788, 0.0319, 0], ["Ga", "4a", 0.1785, 0.3483, 0.2023], ["Ga", "4a", 0.1875, 0.6617, 0.013], ["Ga", "4a", 0.1922, 0.3493, 0.7907], ["O", "4a", 0.021, 0.1675, 0.1422], ["O", "4a", 0.0221, 0.4881, 0.637], ["O", "4a", 0.0272, 0.8247, 0.1306], ["O", "4a", 0.1509, 0.0019, 0.4075], ["O", "4a", 0.1508, 0.6708, 0.375], ["O", "4a", 0.1536, 0.3409, 0.4018]], "relaxed_in": "r²SCAN", "starting_structure": "a calculated one from the Materials Cloud three-dimensional crystals database, as copied in the data set Massive Atomic Diversity"}, "ground_state": {"method": "r²SCAN", "program": "dft", "energy_above_hull_meV_per_atom": 16, "magnetic_order": "none"}, "notes_on_the_results": {"notes": ["Of the sites that DFT relaxed, the cheapest is Ga1.", "Relaxing moves the nearest atoms: 5 O by between 0.99 Å inwards and 0.28 Å outwards. That counts only the distance from the site, and the whole move is up to 1.69 Å. The distances that shorten by 0.4 Å or more, to under 3.6 Å, are 1 O–O from 2.95 to 1.34 Å, 1 Ga–O from 3.41 to 2.72 Å, 1 Ga–O from 4.59 to 2.89 Å, 1 O–O from 2.98 to 2.45 Å, 1 Ga–O from 4.55 to 3.53 Å, 1 Ga–O from 4.67 to 3.54 Å and 2 more, which may include new bonds.", "The crystal's gap in r²SCAN is 3.16 eV, and the vacancy leaves 3.0 electrons in it, about 0.6 eV above the valence band, and 1.0 electrons in it, about 1.0 eV above the valence band. Its empty levels lie down to about 0.3 eV under the conduction band, and further filled levels lie up to about 0.3 eV above the valence band.", "A learned potential (PET-OMat) gave DFT its first guesses. It also pushed the atoms around this vacancy to look for other minima, and the lowest that it reached in that way led DFT to the form that counts. Such a search can miss a still lower one. 24 further starting structures for DFT, on three of the sites, had a new bond between two of the vacancy's anions, or one anion moved into the empty site. Those gave no clearly lower form. Also relaxed: Ga3 from a pushed guess, 0.05 eV higher (its largest move is O's 1.05 Å and its shortest new contact is O–O at 1.33 Å); Ga3 from a starting structure with bonded anions, 0.12 eV higher (its largest move is O's 1.45 Å, its shortest new contact is O–O at 1.34 Å and its highest filled level lies about 0.5 eV above the valence band); Ga4 from a pushed guess, 0.34 eV higher (its largest move is O's 1.75 Å, its shortest new contact is O–O at 1.35 Å and its highest filled level lies about 1.0 eV above the valence band); Ga3 from a starting structure with an anion in the empty site, 0.38 eV higher; Ga2 from a pushed guess, 0.40 eV higher; Ga3 from its first guess, 0.55 eV higher; Ga2 from its first guess, 0.79 eV higher; Ga4 from the undistorted crystal, 0.83 eV higher; Ga1 from its first guess, 0.85 eV higher; Ga4 from a starting structure with an anion in the empty site, 1.20 eV higher; Ga3 from a starting structure with bonded anions, 1.20 eV higher; Ga3 from a starting structure with bonded anions, 1.31 eV higher; and 13 more.", "The remaining notes are on the crystal's structure and ground state.", "The crystal lies 16 meV per atom above another structure of this formula, a measured one (COD 2004987) in space group C2/m."]}, "run_times": {"this_property": ["The learned potential PET-OMat, relaxations of a supercell with a vacancy (79 atoms, 4 defect positions): 2.3 min on 16 vCPUs (AMD EPYC).", "r²SCAN relaxation in a fixed cell, 67 runs (2×2×2 k-mesh): from 20 s (80 atoms, 7 steps) to 4.2 min (79 atoms, spin-polarised, 19 steps) on 16 vCPUs, summing to 82 min.", "r²SCAN single point, 74 runs: from 14 s (40 atoms, 54 k-points) to 88 s (79 atoms, 3×3×3 k-mesh, spin-polarised) on 16 vCPUs (AMD EPYC), summing to 49 min.", "r²SCAN single point (40 atoms, 16 k-points): 19 s on 4 vCPUs (AMD EPYC).", "Together these used 36 vCPU-hours.", "Its runs, timed or not, include those on the perfect crystal, but not any shared ones behind its element's energy."]}}